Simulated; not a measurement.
{"formula": "Sn4AsTeSe2", "space_group": "P2/m", "property": "Mössbauer parameters", "of": {"nucleus": "119Sn"}, "method": {"name": "r²SCAN+rVV10", "program": "dft", "known_error": "In our tests its isomer shifts missed 27 measured ones by 0.12 mm/s on average, and its splittings were typically a quarter off, and too large for tin(II)."}, "notes": ["The parameters are for atoms at rest. Velocities are for the γ ray of 23.87 keV. The splitting has the sign of eQVzz, for the excited level's tabulated quadrupole moment Q of −132 mb (Stone, IAEA, INDC(NDS)-0833, 2021). A site's number counts its element's sites in the structure's order.", "The isomer shift is against CaSnO₃ or SnO₂, from the density at the nucleus by a straight line that is fitted to the measured shifts of 27 sites. How well it ranks similar crystals hasn't been tested.", "Spin–orbit coupling is left out, which can move the gradients at and beside Sn and Te. In our tests it moved some heavy elements' by next to nothing, and Bi's in Bi₂Se₃ by over half."], "values": {"sites": {"Sn1": {"isomer_shift_mm_per_s": 3.33, "quadrupole_splitting_mm_per_s": 0.26, "Vzz_1e21_V_per_m2": -3.1, "asymmetry": 0.04, "Vzz_axis": "along its bonds to As and Se"}, "Sn2": {"isomer_shift_mm_per_s": 3.22, "quadrupole_splitting_mm_per_s": -0.29, "Vzz_1e21_V_per_m2": 3.29, "asymmetry": 0.52, "Vzz_axis": "along its bonds to Se and Te"}}, "mean_isomer_shift_mm_per_s": 3.27}, "structure": {"cell": {"a": 7.322, "b": 4.22, "c": 7.391, "beta": 109.38}, "sites": [["Sn", "2m", 0.2552, 0, 0.766], ["Sn", "2n", 0.2444, 0.5, 0.2348], ["As", "1a", 0, 0, 0], ["Te", "1f", 0, 0.5, 0.5], ["Se", "1e", 0.5, 0.5, 0], ["Se", "1g", 0.5, 0, 0.5]], "relaxed_in": "r²SCAN+rVV10", "starting_structure": "a calculated one from the Alexandria database"}, "ground_state": {"method": "r²SCAN+rVV10", "program": "dft", "energy_above_hull_meV_per_atom": 68, "magnetic_order": "none"}, "notes_on_the_results": {"notes": ["By Löwdin's projections, Sn1's valence shell holds 1.81 s and 1.93 p electrons, of which the p orbital along the axis of Vzz holds 0.66 electrons, and the two across it 0.63 each on average; Sn2's valence shell holds 1.78 s and 1.91 p electrons, of which the p orbital along the axis of Vzz holds 0.62 electrons, and the two across it 0.65 each on average. These counts move charge from anions to cations, so they compare only between sites with like neighbours, and to about 0.03 electron. In our tests an imbalance of under 0.2 electron followed the gradient poorly. In a few test crystals an s electron was worth about +3.6 mm/s of shift, and a p electron −0.4."]}, "run_times": {"this_property": ["r²SCAN+rVV10 single point with electric field gradients, 2 runs (8 atoms): 22 s (864 k-points) and 34 s (1,760 k-points) on 16 vCPUs (AMD EPYC).", "r²SCAN+rVV10 single point (8 atoms, 384 k-points): 18 s on 16 vCPUs (AMD EPYC).", "Together these used 20 vCPU-minutes."]}}